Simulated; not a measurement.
{"property": "binding of a point defect to a dislocation", "host": "Si", "host_structure": "diamond-cubic", "dislocation": "perfect screw dislocation", "burgers_vector": "1/2⟨110⟩, 3.85 Å long", "line": "⟨110⟩", "form": "glide set, reconstructed with a double period, which in r²SCAN lies 0.08 eV/Å above the lowest form found", "defect": "interstitial H", "series": ["Interstitials at the perfect screw dislocation (glide set) in Si, by defect", "Interstitial H at the dislocations of Si, by dislocation", "Interstitial H at the perfect screw dislocation (glide set) in diamond-cubic elements, by host"], "definition": "The defect's energy in the perfect crystal less that at its best place found at the core, each over the same cell without it, so that a positive value means attraction. The defect is defined by the atoms added and removed, and may take any shape. The main value has the Fermi level at the middle of each method's own gap, and on each side the charge that HSE06 makes stable there, among those found. The cores' own bands keep their filling.", "cell": "A periodic cell of 576 atoms, 15.4 Å long along the line, has two straight dislocations of opposite sign. Each lies 19 Å from the nearest other, and the cell was strained to cancel its mean stress, except along the line. They were begun undissociated, and the cell is too small for widely split partials. One dislocation takes the defect.", "method": "Plane-wave PAW DFT in our DFT code, at 0 K, with no vibrations or spin–orbit coupling. Every run has a cutoff of 330 eV (the middle of its fade, and below the program's default for many elements) and Gaussian smearing of 0.01 eV. r²SCAN relaxed the structures, at its own lattice. The values in HSE06 and a dielectric-dependent r²SCAN hybrid (8.5% exact exchange, which is 1/ε∞ in r²SCAN) are single points on those. Each supercell's energy follows our DFT code's search for lower electronic states, magnetic ones included. The reference is a perfect supercell of 576 atoms with the same length along the line. Forces are under 0.02 eV/Å, at the k-point (¼, ¼, ¼). Charged cells have Kumagai and Oba's correction, with r²SCAN's static permittivity (a mean of 11.7), and the two cells are aligned by the potential at the atoms farthest from the cores. A charge counts only where our own test finds its carriers bound to the defect, and not spread through the cell or along a core. A carrier that only a hybrid's own relaxation would trap is missed.", "search": "At the core the learned potential PET-MAD made 96 relaxations, from unlike hollows and other places and from random leaps. At each charge of the main search another learned potential relaxed 76 starts. DFT relaxed 18 structures: the lowest of those, and at other charges its own lowest, and some for their likeness to the crystal's best. The perfect crystal was searched likewise, with 10 in DFT.", "known_errors": "This kind of calculation missed its small check against measurements. In Si, r²SCAN binds neutral O 44% and neutral B 90% more strongly than measured, and neutral Au 53% more weakly, though measurements average over sites. A weaker check of sites, mostly against images of nitride alloys, passed with 9 of 10: in eight cases in GaN, AlN and diamond (four from one experiment) r²SCAN puts the solute on the observed side of the core, as its size alone would, and in GaN it picks the dislocation that gathers more Al, but not the one that gathers more Mg. Binding energies in other hosts, and the charge levels, are unchecked. In 15 repeats, a cell with 1.8 times the atoms changed r²SCAN's binding by 0.025 eV (3%) on average, and by up to 0.08 eV (20%) for a charged dopant in GaAs. In 5, a longer line changed it by 0.016 eV (1%) on average. In 29 random cases, two searches from different seeds, one twice as wide and neither with exchanges of atoms, gave main values within 0.05 eV in 25. For a vacancy and an interstitial in SiC they differed by 0.6 and 0.7 eV (19 and 66%). In 6 cases the energy at some charge differed by over 0.1 eV, so the other charges and the levels are less sure. On 67 bindings in 14 semiconductors, r²SCAN in VASP differed by 0.024 eV (2%) on average, and at most by 0.18 eV (43%), for Cu in InP. That leaves out five in which VASP ended in another spin state, and those in which it gave no value. In 58 tests of r²SCAN, PBEsol and RPBE on small cells, these settings gave forces within 0.5% of those at 600 eV with the default cores.", "charge": {"at_the_core": 1, "in_the_perfect_crystal": 1}, "binding_energy_eV": {"r²SCAN": 0.82, "HSE06": 0.78, "dielectric-dependent r²SCAN hybrid": 0.81}, "agreement": "All find attraction. They span 0.04 eV, or 5% of their mean size.", "by_charge": {"+1": {"r²SCAN at the core": "2 Si at 1.73 Å, 0.0 μB", "r²SCAN in the perfect crystal": "2 Si at 1.59 Å, 0.0 μB", "binding_eV": {"r²SCAN": 0.82, "HSE06": 0.78}}, "0": {"r²SCAN at the core": "1 Si at 1.54 Å, 1.0 μB", "r²SCAN in the perfect crystal": "2 Si at 1.62 Å, 1.0 μB", "binding_eV": {"r²SCAN": 1.1, "HSE06": 1.15}}, "−1": {"r²SCAN at the core": "1 Si at 1.58 Å, 0.0 μB, but not stable while the clean core is neutral, so the core itself may hold these carriers", "r²SCAN in the perfect crystal": "1 Si at 1.70 Å, 0.0 μB"}, "−3": {"r²SCAN at the core": "leaves electrons in a band", "r²SCAN in the perfect crystal": "leaves electrons in a band"}}, "charge_levels": {"about": "Transitions between the charges that count, in eV above the perfect crystal's valence edge, so with no shallow, hydrogen-like ones. HSE06 has only the charges that r²SCAN makes stable, or nearly so, in or near its gap, at the core or in the crystal. The core's are given only within the window in which the clean core stays neutral, as judged by the clean array's bands and by opening a bond to trap two carriers.", "r²SCAN": {"crystal's_gap": 0.77, "in_the_perfect_crystal": {"+1/−1": 0.56}, "window": [0.21, 0.57], "at_the_core": {"+1/0": 0.33}, "binding_eV_with_the_Fermi_level_at_the_window's_ends": [0.82, 1.04]}, "HSE06": {"crystal's_gap": 1.15, "in_the_perfect_crystal": {"+1/−1": 0.81}, "window": [0.22, 0.95], "at_the_core": {"+1/0": 0.59}, "binding_eV_with_the_Fermi_level_at_the_window's_ends": [0.78, 0.87]}}, "by_place": {"about": "r²SCAN's binding at each unlike place that it relaxed, with the charge +1 there and in the perfect crystal.", "columns": ["x from the core's middle (Å)", "y", "the clean site's volume (% over the crystal's)", "nearest atoms", "binding (eV)"], "rows": [[-0.5, 0.4, 2.9, "2 Si at 1.73 Å", 0.82], [-0.7, 1.6, 1.9, "2 Si at 1.61–1.67 Å", 0.35], [0.5, 3.0, 2.6, "2 Si at 1.62–1.64 Å", 0.32], [3.3, 0.1, 2.1, "2 Si at 1.63–1.65 Å", 0.28]]}, "structures_in_r²SCAN": {"about": "Of the main states. Atoms are given in Å from the guest, with z along the line, and at the core y normal to {111}. The crystal's nearest neighbours are 2.36 Å apart. An interstitial's clean site is the six nearest atoms of the clean cell. A Löwdin charge depends on its basis, and suits only a comparison of the two places.", "clean_core": {"period_ang": 7.7, "in_7.70_ang_of_line": {"rings_of_3_4_5_or_7_atoms": {"5": 4, "7": 8}, "atoms_without_their_four_usual_neighbours": {}}, "shortest_and_longest_bonds_ang": {"Si–Si": [2.29, 2.52]}, "least_and_greatest_bond_angle_deg": [92, 126]}, "at_the_core": {"ang_from_the_core's_middle": 0.6, "clean_site's_Voronoi_volume_percent_over_the_crystal's": 2.9, "electron's_potential_energy_at_the_clean_site_over_the_far_atoms'_eV": -0.09, "nearest_atoms": "2 Si at 1.73 Å", "host_atoms_that_moved_over_0.3_bonds": 0, "Lowdin_charge_e": -0.09, "moment_added_to_the_cell_muB": 0.0, "charge_correction_eV": 0.06, "atoms": ["H 0.00 0.00 0.00", "Si -0.31 0.26 1.68", "Si -0.36 0.20 -1.69", "Si -0.15 2.56 1.55", "Si -2.45 -0.76 -1.56", "Si 1.36 -0.95 2.70", "Si 1.34 -0.97 -2.71", "Si -2.37 -0.73 2.23", "Si -0.15 2.47 -2.24", "Si -3.55 0.09 0.30", "Si -1.32 3.30 -0.32", "Si 3.32 -0.03 -1.70", "Si 1.17 -3.13 1.69", "Si 2.10 3.13 1.00", "Si -2.20 -3.08 -1.01", "Si 3.23 2.29 -1.06", "Si -1.04 -3.86 1.04", "Si 3.44 0.00 2.31", "Si 1.18 -3.26 -2.33"]}, "in_the_perfect_crystal": {"nearest_atoms": "2 Si at 1.59 Å", "host_atoms_that_moved_over_0.3_bonds": 0, "Lowdin_charge_e": -0.11, "moment_added_to_the_cell_muB": 0.0, "charge_correction_eV": 0.07, "atoms": ["H 0.00 0.00 0.00", "Si 0.00 -1.59 0.00", "Si 0.00 1.59 0.00", "Si -1.15 2.03 1.98", "Si 1.15 -2.03 1.98", "Si -2.29 -2.03 0.00", "Si 2.29 2.03 0.00", "Si -1.15 2.02 -1.99", "Si 1.15 -2.02 -1.99", "Si 0.01 1.18 3.85", "Si -0.01 -1.18 3.85", "Si -3.35 1.18 1.92", "Si -3.34 -1.18 1.94", "Si 3.35 -1.18 1.92", "Si 3.34 1.18 1.94", "Si -3.35 1.18 -1.92", "Si -3.34 -1.18 -1.94", "Si 3.35 -1.18 -1.92", "Si 3.34 1.18 -1.94", "Si -0.01 -1.18 -3.86", "Si 0.01 1.18 -3.86"]}}, "run_times": ["r²SCAN relaxation of the host alone in the dipole's cell, with a search for lower electronic states, in our DFT code (576 atoms): 301 s on 32 vCPUs (AMD EPYC).", "a search of a defect's sites and shapes, with the learned potential PET-MAD, 2 runs (576 atoms): 396 to 512 s each on 16 vCPUs (AMD EPYC).", "r²SCAN relaxation of the defect in the dipole's cell, with a search for lower electronic states, in our DFT code, 18 runs (577 atoms): 28 to 153 s each on one H100.", "relaxations with a learned potential, and not DFT, 10 runs (577 atoms): 9 to 22 s each on one shared H100.", "HSE06 single point of the defect in the dipole's cell, with a search for lower electronic states, in our DFT code, 3 runs (577 atoms): 47 to 51 s each on one H100.", "HSE06 single point of the host alone in the dipole's cell, with a search for lower electronic states, in our DFT code (576 atoms): 44 s on one H200.", "r²SCAN relaxation of carriers that the clean core traps, in the dipole's cell, with a search for lower electronic states, in our DFT code, 2 runs (576 atoms): 362 to 719 s each on 32 vCPUs (AMD EPYC).", "dielectric-dependent r²SCAN hybrid single point of the defect in the dipole's cell, with a search for lower electronic states, in our DFT code (577 atoms): 61 s on one H100.", "dielectric-dependent r²SCAN hybrid single point of the host alone in the dipole's cell, with a search for lower electronic states, in our DFT code (576 atoms): 59 s on one H200.", "r²SCAN relaxation of the host alone in the perfect supercell, with a search for lower electronic states, in our DFT code (576 atoms): 321 s on 32 vCPUs (AMD EPYC).", "r²SCAN relaxation of the defect in the perfect supercell, with a search for lower electronic states, in our DFT code, 9 runs (577 atoms): 432 to 1,337 s each on 32 vCPUs (AMD EPYC, Intel Xeon).", "r²SCAN relaxation of the defect in the perfect supercell, with a search for lower electronic states, in our DFT code (577 atoms): 61 s on one H100.", "HSE06 single point of the defect in the perfect supercell, with a search for lower electronic states, in our DFT code (577 atoms): 58 s on one H200.", "HSE06 single point of the host alone in the perfect supercell, with a search for lower electronic states, in our DFT code (576 atoms): 47 s on one H100.", "HSE06 single point of the defect in the perfect supercell, with a search for lower electronic states, in our DFT code, 2 runs (577 atoms): 48 to 57 s each on one H100.", "dielectric-dependent r²SCAN hybrid single point of the defect in the perfect supercell, with a search for lower electronic states, in our DFT code (577 atoms): 59 s on one H200.", "dielectric-dependent r²SCAN hybrid single point of the host alone in the perfect supercell, with a search for lower electronic states, in our DFT code (576 atoms): 56 s on one H200."]}